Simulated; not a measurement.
{"formula": "K2Pb(OH)6", "space_group": "R-3", "property": "point defect", "of": {"defect": "Pb on K's site"}, "method": {"name": "r²SCAN supercell at one k-point, searched from several starting structures in PBEsol, corrected for its size, and set against HSE06's band edges", "program": "VASP 6.6.1, with our DFT code for the band edges and the permittivity, and pydefect 0.10.1 for the correction"}, "notes": ["Charges from +3 to +1 were calculated, in a supercell of 105 atoms whose images lie 11.0 Å apart. There, at one mean-value k-point, away from Γ, VASP relaxed eleven defect structures with PBEsol, and then, with r²SCAN, the best at each charge that the defect held. A relaxation stops, often at its first step in the second functional, once it is predicted to gain under 4 meV more in the first or 8 meV in the second, and that gain is counted. One that runs out of steps may have up to 50 meV left. The size correction (after Kumagai and Oba) uses a static permittivity of 7.0 to 7.9 by axis.", "Only the nearest neighbours are listed, so longer bonds may be left out. In such a compound of Pb, HSE06's gap may be too wide as well as too narrow, and the levels' depths err with it. The edges' error also passes into the formation energies of charged states, and of those with a shallow or localised carrier.", "The remaining notes are on the crystal's structure and ground state.", "The gap in r²SCAN is typically 20 to 30% too narrow, by our tests."], "caution": "Some of these results are doubtful; see the notes after them.", "structure": {"cell": {"a": 6.641, "c": 12.839}, "sites": [["K", "6c", 0, 0, 0.2875], ["Pb", "3a", 0, 0, 0], ["O", "18f", 0.0293, 0.4472, 0.762], ["H", "18f", 0.0018, 0.449, 0.1953]], "relaxed_in": "r²SCAN", "starting_structure": "a calculated one from the Materials Project"}, "values": {"host_band_gap_eV": 3.79, "stable_charges": [1], "further_charges_may_be_stable": true, "transition_levels": [], "formation_energy_with_fermi_level_at_valence_band_top_eV": {"+1": -2.15}, "formation_energy_with_fermi_level_in_mid_gap_eV": -0.25, "growth_for_these_energies": {"chemical_potentials_from_elements_at_0_K_eV": {"Pb": -1.62, "K": -2.53}, "in_equilibrium_with": ["solid KOH·H₂O from the Materials Project", "solid PbO from the Materials Project", "solid Pb₃O₂(OH)₂ from the Materials Project"]}, "opposite_growth": {"chemical_potentials_from_elements_at_0_K_eV": {"Pb": -1.62, "K": -2.14}, "in_equilibrium_with": ["solid KOH·H₂O from the Materials Project", "solid PbO from the Materials Project", "solid KOH from the Materials Project"], "adds_to_formation_energy_eV": 0.39}}, "ground_state": {"method": "r²SCAN", "program": "our DFT code", "energy_above_hull_meV_per_atom": 0, "magnetic_order": "none"}, "notes_on_the_results": {"notes": ["Aligned by the mean electrostatic potential, HSE06's valence-band top lies 0.69 eV below r²SCAN's, and its conduction-band bottom 0.31 eV above r²SCAN's, whose gap is 2.79 eV with the supercell's settings. These values leave out spin–orbit coupling, which hardly changes the ground state's gap. Unless it is said below, a deep level stays put while those edges move, so its depth changes by that edge's shift.", "It isn't known whether the defect can turn negative.", "At a charge of +3, it has 6 O at 2.19 to 2.26 Å, 12 H at 2.59 to 3.67 Å and 1 Pb at 3.26 Å, where K had 12 H at 2.74 to 3.65 Å, 9 O at 2.80 to 3.06 Å and 1 Pb at 3.69 Å (of which 3 O are now 3.33 Å away), and 6 O atoms have moved 0.7 to 0.9 Å towards the defect's site. At a charge of +1, it has 8 O at 2.38 to 3.26 Å and 12 H at 2.81 to 3.42 Å, where K had 12 H at 2.74 to 3.65 Å, 9 O at 2.80 to 3.06 Å and 1 Pb at 3.69 Å (of which 1 Pb is now 3.93 Å away and 1 O is now 3.26 Å away), and lies 0.3 Å off the site.", "By these energies the crystal can't form from H₂ and O₂ at 1000 K and 1 bar (−0.71 eV for H and −1.10 eV for O), so the growth that needs the least of those gases is taken, whether or not it is the best.", "The following capture's numbers are only for information, and aren't settled, since the energy of one of its two charges isn't. At a charge of +3 the defect can capture an electron from the conduction-band bottom, which frees 2.92 eV. The atoms then move, by 5.5 amu^½ Å in mass-weighted distance, and give 1.34 eV to phonons, so the emission peaks at 1.58 eV. Of that relaxation, 0.34 eV is the correction for the cell's size, mostly for the ions' polarisation beyond it. The motion and its forces are only those within the cell. By the forces that set off that motion, the phonons' mean energy is 52 meV, and so the Huang–Rhys factor is 26. That makes the band 0.62 eV wide at half its height in the cold, and 0.71 eV at 300 K. The two states' parabolas cross 0.46 eV up, which is the classical barrier to capture without light. Any error in HSE06's gap passes into these energies. This capture is at the level (+3/+2), 0.87 eV above the valence-band top and 2.92 eV below the conduction-band bottom. That isn't among the levels above, since the state at a charge of +2 misses being stable by 0.28 eV where it comes nearest. In that state, with one unpaired electron and 94% of the atoms' spin on one Pb and six O, it has 6 O at 2.36 to 2.59 Å, 12 H at 2.66 to 3.63 Å and 1 Pb at 3.48 Å, where K had 12 H at 2.74 to 3.65 Å, 9 O at 2.80 to 3.06 Å and 1 Pb at 3.69 Å (of which 3 O are now 3.17 Å away).", "These further numbers aren't settled. With a calculated band mass of 0.49 free-electron masses, a hydrogen-like model would bind the electron at a charge of 0 by roughly 0.13 eV.", "At a charge of +3, but for the move of the valence-band top to HSE06's, holes are bound hardly more deeply than in the perfect crystal, if at all, and may lie on the host. So that charge isn't counted. Whether a charge more positive than +1 is stable isn't known, since that turns on an energy that this method can't give. No charge more negative than +1 was calculated. The defect may rearrange again to take more carriers, so which of those are stable isn't known.", "These numbers aren't settled, and are only for information. With the Fermi level at the valence-band top, the formation energy came out at −3.34 eV at a charge of +3, −2.47 eV at +2 and 1.51 eV or less at 0. A bound isn't a run's energy, but that of the next charge with a weakly bound carrier added. Counted from the valence-band top, the runs put the level (+3/+1) at 0.59 eV.", "With the Fermi level less than 2.15 eV above the valence-band top its energy is below zero, so it would form until it had pushed the Fermi level back."], "on_the_method": {"known_error": "This sort of defect wasn't checked systematically, but donors' levels deeper than 0.1 eV were 0.4 eV from measured ones on average, and anion vacancies' 0.6 eV; formation energies were 0.5 eV off for Schottky and Frenkel pairs, nearly all in halides, and a like calculation of neutral oxygen vacancies was 0.8 eV off."}}, "run_times": {"this_property": ["Our DFT code, r²SCAN single point (15 atoms, 4×4×4 k-mesh): 5 s on 4 vCPUs (Intel Xeon).", "Our DFT code, HSE06 single point (15 atoms, 4×4×4 k-mesh): 23 s on 16 vCPUs (Intel Xeon).", "Our DFT code, r²SCAN single point with band energies (15 atoms, 5×5×5 k-mesh, bands at 4 k-points): 9 s on 4 vCPUs (Intel Xeon).", "Our DFT code, r²SCAN DFPT Γ-point phonons, permittivity and Born charges with their ground state (15 atoms, 80 k-points, further k-points of its own for the field's response): 22 s on 16 vCPUs (AMD EPYC).", "pydefect, finite-size charge corrections, 19 runs: 2 to 4 s each on 4 vCPUs (AMD EPYC), summing to 50 s.", "Its runs, timed or not, include those on the perfect crystal, and any on an element, but not those behind its hull of competing phases."]}}